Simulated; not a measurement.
{"formula": "SrCu5", "space_group": "P6/mmm", "property": "surface energy and work function", "of": {"face": "(1 0 -1 1)", "termination": "half a plane of Cu, with Cu at 0.50 Å and SrCu2 at 1.49 Å beneath it as cut"}, "method": {"name": "r²SCAN on a slab", "program": "dft", "known_error": "In our r²SCAN tests, work functions were 0.2 eV too low on average and up to 0.7 (37 faces of 16 crystals), and five elements' mean surface energies within 21% of measurement; compounds' are untested."}, "notes": ["The surface stress is rough: in our test on one face of a metal, it went from 0.8 to 1.9 N/m with the mesh and the thickness.", "The cut leaves half of one plane on each side, and a face that ends in a whole plane can have very different values.", "The cut breaks 31.8 Cu–Cu (2.50 to 3.01 Å) and 25.4 Sr–Cu (3.01 to 3.28 Å) bonds per nm², for the two new faces together.", "The slab is bare and stoichiometric. A learned potential (PET-OMat) chose its cut and starting positions, from which r²SCAN relaxed it. A reconstruction may have been missed, and no other thickness was tried."], "values": {"surface_energy_J_per_m2": 1.23, "work_function_eV": 3.65, "tensile_surface_stress_averaged_over_directions_N_per_m": 1.1, "outer_atoms_move_out_from_slab_middle_A": {"Cu": -0.21}}, "structure": {"cell": {"a": 5.222, "c": 3.979}, "sites": [["Sr", "1a", 0, 0, 0], ["Cu", "2c", "1/3", "2/3", 0], ["Cu", "3g", 0.5, 0, 0.5]], "relaxed_in": "r²SCAN", "starting_structure": "a measured one from the Crystallography Open Database", "slab": {"atoms": 60, "thickness_A": 14.9, "surface_cell": {"a": 6.57, "b": 9.88, "gamma": 75.9}}}, "ground_state": {"method": "r²SCAN", "program": "dft", "energy_above_hull_meV_per_atom": 0, "magnetic_order": "none"}, "notes_on_the_results": {"notes": ["Another cut of this face gives 1.23 J/m², as the mean of its two sides.", "Another cut of this face gives 1.21 J/m², as the mean of its two sides."]}, "run_times": {"this_property": ["The learned potential PET-OMat, first guess at the structure, which DFT may not use (6 atoms): 7 s on 4 vCPUs (AMD EPYC).", "The learned potential PET-OMat, screening and relaxations of candidate slabs, 3 runs (at most 112 atoms): from 38 s (1 face) to 2.9 min (12 faces) on 16 vCPUs (AMD EPYC), summing to 4.4 min.", "r²SCAN relaxation in a fixed cell, 5 runs (cell with vacuum): from 24 s (18 atoms, 70 k-points, 4 steps) to 3.3 min (60 atoms, 24 k-points, 4 steps) on 16 vCPUs (AMD EPYC), summing to 7.4 min.", "r²SCAN single point, 6 runs: from 21 s (24 atoms, 121 k-points, cell with vacuum) to 4.0 min (60 atoms, 54 k-points, cell with vacuum) on 16 vCPUs (AMD EPYC), summing to 10 min.", "r²SCAN single point, 3 runs (6 atoms): from 15 s (2,057 k-points) to 46 s (2,310 k-points) on 4 vCPUs (AMD EPYC), summing to 97 s.", "Together these used 6.0 vCPU-hours.", "These runs were for 5 cuts of its faces together."]}}